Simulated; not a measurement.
{"formula": "Tl2UI4Br2", "space_group": "C2/m", "property": "orbital make-up of the electronic states", "method": {"name": "r²SCAN+U (U = 1 eV on uranium), with Löwdin's projections of the states", "program": "dft", "known_error": "We haven't tested it with a U on an f shell, and without a U another choice of orbitals often changes a share by 10 to 60% of itself, and typically moves a centre by 0.1 eV, or by 0.3 for an early metal's d and 0.7 for a metal's p."}, "notes": ["The DFT code projects the states on free atoms' orbitals, made orthogonal by Löwdin's method, and our own script averages over energy, so counts and shares are approximate.", "A shell's centre is the mean energy of the middle 80% of its filled states, over all its element's atoms, and its marks are the means around their 10% and 90% points. Its count includes its share of the bonds, so a formally empty shell has one too.", "Energies are from the valence-band top, and states are counted down to −12 eV, or −17 for Tl 6s, Tl 6p, U 6d, I 5p and Br 4p. A shell may have gaps between its marks, so its centre is a mean and needn't be a level. Weight in a distant band can pull a mark far out, and the centre too.", "The U lowers the filled states of the shell that it acts on and raises the empty ones, so these figures depend on its size.", "In reality the 5f states of U are much changed by spin–orbit coupling and by correlation, which are left out, so their figures are only a rough guide.", "The shares of the highest filled and the lowest empty state are means over any states that are degenerate with them. Those within 0.3 eV can differ, since a flatter band nearby can outweigh that state.", "The rest of the states lies in shells that aren't named, such as most elements' outer s, or in no orbital, as between the atoms. Most metals' empty p shells aren't projected on, so their neighbours' counts and shares take in part of that weight.", "The d shell of U is wide enough to take in part of the neighbours' states, so its weight in the filled states can be too high.", "These states are calculated without spin–orbit coupling, which would split Br 4p, I 5p and Tl 6p.", "The remaining notes are on the crystal's structure and ground state.", "The ground state's moments on uranium are the spins alone, without the orbital moments that spin–orbit coupling brings. The real moments on uranium, and their order, may be quite different, or they may vanish.", "In our tests on UO₂, CeO₂ and CeF₃, the gap in r²SCAN+U was about 1 to 3 eV too narrow (against the measured gaps in Chen and Kaltsoyannis, J. Phys. Chem. C 126, 11426, 2022; Lukens et al., Chemical Science, 2023; and Itoh et al., Journal of Luminescence, 2009).", "With spin–orbit coupling a gap in r²SCAN+U is usually too narrow, so it needn't be nearer the real one than the gap without.", "r²SCAN+U can choose the wrong magnetic order, or give one to a crystal that really has none."], "caution": "The crystal's structure or ground state is in some doubt; see the notes after the results.", "values": {"filled_shells": {"Tl 6s": {"electrons_per_atom": 2.0, "centre_eV": -4.14, "lower_mark_eV": -4.7, "upper_mark_eV": -1.1}, "Tl 6p": {"electrons_per_atom": 0.8, "centre_eV": null, "lower_mark_eV": null, "upper_mark_eV": -0.8}, "U 6d": {"electrons_per_atom": 2.3, "centre_eV": null, "lower_mark_eV": null, "upper_mark_eV": -1.4}, "U 5f": {"electrons_per_atom": 2.8, "centre_eV": -0.72, "lower_mark_eV": -1.7, "upper_mark_eV": -0.1}, "I 5p": {"electrons_per_atom": 5.2, "centre_eV": -1.35, "lower_mark_eV": -2.6, "upper_mark_eV": -0.5}, "Br 4p": {"electrons_per_atom": 5.3, "centre_eV": -2.01, "lower_mark_eV": -3.1, "upper_mark_eV": -0.9}}, "shares_within_0.3_eV_of_the_valence_band_top_percent": {"U 5f": 56, "I 5p": 36, "Br 4p": 4, "Tl 6s": 1, "Tl 6p": 1, "the rest": 1}, "shares_within_0.3_eV_of_the_conduction_band_bottom_percent": {"U 5f": 83, "Br 4p": 8, "I 5p": 7, "the rest": 1}, "shares_of_the_highest_filled_state_percent": {"I 5p": 49, "U 5f": 46, "Br 4p": 4, "the rest": 1}, "shares_of_the_lowest_empty_state_percent": {"U 5f": 83, "Br 4p": 10, "I 5p": 4, "Tl 6p": 1, "the rest": 2}, "other_spins_edge_below_the_valence_band_top_eV": 0.25, "other_spins_edge_above_the_conduction_band_bottom_eV": 1.05, "top_and_bottom_have_opposite_spins": false}, "structure": {"cell": {"a": 13.484, "b": 8.315, "c": 8.302, "beta": 125.2}, "sites": [["Tl", "4i", 0.2346, 0, 0.7128], ["U", "2a", 0, 0, 0], ["I", "8j", 0.0527, 0.2535, 0.3044], ["Br", "4i", 0.2406, 0, 0.1403]], "relaxed_in": "r²SCAN+U (U = 1 eV on uranium)", "starting_structure": "a calculated one from the Alexandria database"}, "ground_state": {"method": "r²SCAN+U", "program": "dft", "energy_above_hull_meV_per_atom": 20, "magnetic_order": "ferromagnetic", "kind_of_order_is_decided_in_this_method": false}, "notes_on_the_results": {"notes": ["Part of Tl 6p lies far down, among the s bands, which pull its lower mark down to −11.8 eV, and can pull its centre too, which comes out at −3.21 eV, so neither is given as a value.", "Part of U 6d lies far down, among the s bands, which pull its lower mark down to −12.4 eV, and can pull its centre too, which comes out at −3.42 eV, so neither is given as a value.", "The remaining notes are on the crystal's structure and ground state.", "The magnetic order is undecided, since the lowest states are too close to rank with confidence. The spins lie 7.9 Å or more apart and hardly couple, so they would be paramagnetic at all but the lowest temperatures.", "The gap depends on the order: in r²SCAN+U and on the same k-points, another state, with opposed spins and no net moment, has a gap that is 0.12 eV wider.", "The electrons with a U may settle in several states, and this is the lowest that a search found in this cell."]}, "run_times": {"this_property": ["r²SCAN+U single point with density of states (9 atoms, 5×5×5 k-mesh, 10×10×10 k-mesh for the density of states, spin-polarised): 3.3 min on 16 vCPUs (Intel Xeon)."]}}